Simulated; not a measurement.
{"formula": "Ca2Ni3AuGe4", "space_group": "P-4m2", "property": "Mössbauer parameters", "of": {"nucleus": "197Au"}, "method": {"name": "r²SCAN", "program": "dft", "known_error": "Those of linear gold(I) were 11 to 38% too small, and those of square-planar gold(III) up to 1.9 mm/s off, most of all where the measured one is near zero."}, "notes": ["Spin–orbit coupling is left out, which can move the gradients at and beside Au. In our tests it moved some heavy elements' by next to nothing, and Bi's in Bi₂Se₃ by over half.", "The line was fitted to shifts from −1.47 to +2.45 mm/s, so one outside that range may be further off."], "values": {"sites": {"Au": {"isomer_shift_mm_per_s": null, "quadrupole_splitting_mm_per_s": 0.43, "Vzz_1e21_V_per_m2": 4.05, "asymmetry": 0, "Vzz_axis": "along c"}}}, "structure": {"cell": {"a": 4.149, "c": 9.884}, "sites": [["Ca", "2g", 0, 0.5, 0.2565], ["Ni", "1a", 0, 0, 0], ["Ni", "2g", 0, 0.5, 0.6185], ["Au", "1b", 0.5, 0.5, 0], ["Ge", "1c", 0.5, 0.5, 0.5], ["Ge", "1d", 0, 0, 0.5], ["Ge", "2g", 0, 0.5, 0.8545]], "relaxed_in": "r²SCAN", "starting_structure": "a calculated one from the Alexandria database"}, "ground_state": {"method": "r²SCAN", "program": "dft", "energy_above_hull_meV_per_atom": 66, "magnetic_order": "none"}, "notes_on_the_results": {"notes": ["The parameters are for atoms at rest. Velocities are for the γ ray of 77.3 keV. The splitting has the sign of eQVzz, for the ground level's tabulated quadrupole moment Q of +547 mb (Stone, IAEA, INDC(NDS)-0833, 2021).", "At Au the isomer shift comes out as +3.21 mm/s.", "By Löwdin's projections in the DFT code, Au's d orbitals hold 9.55 electrons, and dxy + dx²−y² − (dxz + dyz)/2 − dz² is +0.01, with z along the axis of Vzz. These counts move charge from anions to cations, so they compare only between sites with like neighbours, and to about 0.03 electron. A positive imbalance makes Vzz more positive, but uneven p orbitals, which aren't counted, often outweigh it.", "The isomer shift is against a source in Pt, from the density at the nucleus by a straight line that is fitted to the measured shifts of 12 sites. It misses those by nearly a fifth of their range, so the shift isn't given as a value."]}, "run_times": {"this_property": ["r²SCAN single point with electric field gradients (10 atoms, 2,352 k-points): 3.6 min on 4 vCPUs (Intel Xeon).", "r²SCAN single point with electric field gradients on a coarser k-mesh as a check (10 atoms, 1,152 k-points): 96 s on 4 vCPUs (Intel Xeon).", "r²SCAN single point (10 atoms, 576 k-points): 48 s on 4 vCPUs (AMD EPYC).", "Together these used 24 vCPU-minutes."]}}